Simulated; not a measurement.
{"formula": "NaCl3", "space_group": "Pnma", "property": "phonon spectrum", "method": {"name": "harmonic phonons by finite displacements in r²SCAN", "program": "Our DFT code for the forces and phonopy 4.13 for the interpolation, with our own scripts for the force constants and sums", "known_error": "In our tests of r²SCAN, 11 of 136 crystals with a measured structure had an imaginary mode, and in 7 crystals whose lowest mode was at 20i to 73i cm⁻¹, VASP's lay within 9 cm⁻¹ of it."}, "notes": ["The force constants are from frozen waves at 8 distinct wavevectors, on a superlattice that is at least 11 Å across.", "The LO–TO splitting is from Born charges and ε∞ found by perturbation theory in our DFT code with r²SCAN.", "The optical frequencies at Γ are without the shift of the longitudinal modes.", "The zone's boundary is listed only where a wave doubles the cell.", "The dispersion's lines are in the reciprocal axes of the conventional cell, and run from Γ up to the wave that doubles the primitive cell. A point with * is interpolated, which is least sure for the lowest branches, and can make a real mode imaginary. At ζ = 0 the longitudinal modes have their shift for that direction.", "A negative frequency is an imaginary one.", "Wavevectors q are in the reciprocal axes of the conventional cell.", "The remaining notes are on the crystal's structure and ground state.", "DFT overbinds the Cl₃⁻ ion. In our test of the free ion, Cl⁻ and Cl₂ bind by 1.07 eV in CCSD(T), but by 1.50 in r²SCAN and 1.29 in HSE06. So a crystal that holds it can seem more stable than it is, by about that difference for each ion. In our tests on three salts of Br₃⁻ and I₃⁻, which are measured from the solid halogens, r²SCAN and HSE06 differed by under 0.1 eV, against 0.6 to 0.7 for those of F₃⁻.", "The gap of a halide in r²SCAN is typically 25 to 35% too narrow, by our tests."], "caution": "Some of these results are doubtful; see the notes after them.", "values": {"has_imaginary_modes": true, "most_imaginary_frequency_cm-1": -33, "most_imaginary_at": "Γ", "highest_frequency_cm-1": 390, "optical_frequencies_at_gamma_cm-1": [-33, -28, -16, 28, 34, 50, 62, 64, 71, 71, 75, 82, 82, 83, 85, 91, 104, 108, 109, 111, 113, 115, 119, 126, 126, 136, 141, 144, 145, 179, 181, 182, 185, 188, 189, 190, 193, 196, 198, 215, 220, 336, 342, 363, 369], "highest_longitudinal_frequency_at_gamma_cm-1": 390, "frequencies_at_zone_boundary_cm-1": {"q = (1/2, 0, 0)": [-33, -33, 21, 21, 34, 34, 41, 41, 52, 52, 62, 62, 75, 75, 79, 79, 85, 85, 98, 98, 105, 105, 112, 112, 122, 122, 122, 122, 150, 150, 165, 165, 180, 180, 183, 183, 189, 189, 191, 191, 195, 195, 236, 236, 336, 336, 380, 380], "q = (1/2, 0, 1/2)": [-32, -32, 13, 13, 45, 45, 48, 48, 49, 49, 67, 67, 69, 69, 84, 84, 85, 85, 99, 99, 103, 103, 118, 118, 119, 119, 121, 121, 149, 149, 154, 154, 180, 180, 186, 186, 191, 191, 192, 192, 212, 212, 217, 217, 348, 348, 366, 366], "q = (0, 0, 1/2)": [-31, -31, -15, -15, 41, 41, 43, 43, 52, 52, 66, 66, 81, 81, 81, 81, 92, 92, 95, 95, 99, 99, 122, 122, 123, 123, 126, 126, 131, 131, 149, 149, 180, 180, 188, 188, 191, 191, 192, 192, 203, 203, 228, 228, 347, 347, 367, 367], "q = (0, 1/2, 1/2)": [-27, -27, 26, 26, 39, 39, 46, 46, 59, 59, 72, 72, 75, 75, 82, 82, 91, 91, 95, 95, 103, 103, 106, 106, 128, 128, 133, 133, 140, 140, 149, 149, 182, 182, 184, 184, 190, 190, 196, 196, 206, 206, 207, 207, 349, 349, 349, 349], "q = (0, 1/2, 0)": [-24, -24, 22, 22, 36, 36, 55, 55, 58, 58, 63, 63, 73, 73, 85, 85, 90, 90, 99, 99, 108, 108, 111, 111, 118, 118, 133, 133, 140, 140, 144, 144, 182, 182, 184, 184, 191, 191, 195, 195, 202, 202, 206, 206, 349, 349, 350, 350], "q = (1/2, 1/2, 0)": [11, 11, 11, 11, 42, 42, 42, 42, 61, 61, 61, 61, 73, 73, 73, 73, 95, 95, 95, 95, 112, 112, 112, 112, 118, 118, 118, 118, 155, 155, 155, 155, 182, 182, 182, 182, 191, 191, 191, 191, 210, 210, 210, 210, 349, 349, 349, 349], "q = (1/2, 1/2, 1/2)": [27, 27, 27, 27, 43, 43, 43, 43, 58, 58, 58, 58, 74, 74, 74, 74, 94, 94, 94, 94, 110, 110, 110, 110, 124, 124, 124, 124, 154, 154, 154, 154, 184, 184, 184, 184, 191, 191, 191, 191, 206, 206, 206, 206, 349, 349, 349, 349]}, "dispersion_cm-1": {"(ζ, 0, 0)": {"ζ = 0": [-33, -28, -16, 0, 0, 0, 28, 44, 50, 62, 64, 71, 71, 75, 82, 82, 83, 85, 95, 104, 108, 109, 113, 115, 119, 121, 126, 127, 136, 144, 145, 164, 179, 181, 182, 185, 188, 190, 193, 196, 197, 198, 215, 251, 335, 342, 363, 390], "ζ = 1/6*": [-33, -29, -11, 14, 15, 25, 27, 41, 52, 58, 65, 68, 71, 74, 76, 81, 87, 92, 93, 103, 108, 109, 113, 116, 116, 121, 124, 126, 140, 146, 148, 165, 179, 181, 183, 183, 189, 192, 193, 194, 196, 196, 218, 249, 335, 341, 366, 389], "ζ = 1/4*": [-33, -30, 4, 21, 22, 26, 34, 41, 53, 56, 59, 69, 72, 72, 76, 80, 90, 90, 97, 103, 105, 108, 112, 116, 117, 122, 122, 125, 143, 149, 152, 166, 179, 181, 181, 184, 189, 192, 192, 193, 195, 196, 222, 246, 335, 339, 369, 387], "ζ = 1/2": [-33, -33, 21, 21, 34, 34, 41, 41, 52, 52, 62, 62, 75, 75, 79, 79, 85, 85, 98, 98, 105, 105, 112, 112, 122, 122, 122, 122, 150, 150, 165, 165, 180, 180, 183, 183, 189, 189, 191, 191, 195, 195, 236, 236, 336, 336, 380, 380]}, "(0, ζ, 0)": {"ζ = 0": [-33, -16, 0, 0, 0, 28, 34, 50, 62, 64, 71, 71, 75, 82, 82, 83, 85, 91, 103, 108, 109, 111, 113, 115, 119, 126, 127, 133, 136, 141, 144, 145, 179, 181, 182, 185, 188, 189, 190, 193, 196, 198, 215, 220, 335, 342, 363, 369], "ζ = 1/4*": [-27, -10, 20, 28, 31, 38, 38, 47, 52, 57, 61, 71, 74, 77, 82, 87, 89, 93, 97, 104, 108, 111, 112, 114, 120, 127, 127, 130, 137, 141, 144, 144, 180, 181, 186, 187, 189, 190, 190, 191, 198, 199, 212, 215, 339, 344, 358, 362], "ζ = 1/2": [-24, -24, 22, 22, 36, 36, 55, 55, 58, 58, 63, 63, 73, 73, 85, 85, 90, 90, 99, 99, 108, 108, 111, 111, 118, 118, 133, 133, 140, 140, 144, 144, 182, 182, 184, 184, 191, 191, 195, 195, 202, 202, 206, 206, 349, 349, 350, 350]}, "(0, 0, ζ)": {"ζ = 0": [-33, -28, -16, 0, 0, 0, 28, 34, 50, 62, 64, 71, 71, 75, 82, 82, 83, 91, 104, 108, 109, 111, 113, 115, 115, 123, 126, 127, 136, 141, 145, 145, 179, 181, 182, 188, 189, 190, 193, 193, 196, 215, 220, 234, 335, 363, 366, 369], "ζ = 1/4*": [-33, -28, -15, -12, 22, 30, 32, 43, 54, 57, 61, 69, 79, 79, 82, 82, 87, 89, 101, 102, 103, 105, 117, 119, 120, 125, 125, 125, 133, 136, 147, 148, 179, 181, 186, 188, 189, 190, 193, 194, 195, 212, 223, 233, 338, 357, 366, 368], "ζ = 1/2": [-31, -31, -15, -15, 41, 41, 43, 43, 52, 52, 66, 66, 81, 81, 81, 81, 92, 92, 95, 95, 99, 99, 122, 122, 123, 123, 126, 126, 131, 131, 149, 149, 180, 180, 188, 188, 191, 191, 192, 192, 203, 203, 228, 228, 347, 347, 367, 367]}}, "density_of_states": {"bin_width_cm-1": 20, "percent_of_modes": [3, 5, 9, 10, 10, 11, 8, 7, 1, 17, 5, 2, 0, 0, 0, 0, 1, 5, 2, 0], "percent_imaginary": 4.0}, "mean_frequency_cm-1": null, "zero_point_energy_meV_per_atom": null, "vibrational_entropy_J_per_K_mol_atoms": null, "isochoric_heat_capacity_J_per_K_mol_atoms": null}, "structure": {"cell": {"a": 8.424, "b": 5.596, "c": 8.096}, "sites": [["Na", "4c", 0.1832, 0.25, 0.0594], ["Cl", "4c", 0.1219, 0.25, 0.552], ["Cl", "4c", 0.3592, 0.25, 0.363], ["Cl", "4c", 0.417, 0.25, 0.7919]], "relaxed_in": "r²SCAN", "starting_structure": "a calculated one from the Open Quantum Materials Database"}, "ground_state": {"method": "r²SCAN", "program": "our DFT code", "energy_above_hull_meV_per_atom": 72, "magnetic_order": "none"}, "notes_on_the_results": {"notes": ["There are imaginary modes at 6 of the 8 wavevectors that were calculated. The lowest calculated mode is 33i cm⁻¹ at Γ. It has 93% of its kinetic energy on Na, and moves the atoms mostly along b. Na moves furthest. So the crystal would distort at 0 K, unless zero-point motion prevents it. Heat can make such a structure stable, which harmonic phonons can't show.", "The sums over the modes don't count as values, since they need every mode to be real. With every imaginary mode, which is 4.0% of all, taken as a real one of the same size, the sums over the zone give a mean frequency of 134 cm⁻¹, a zero-point energy of 25.0 meV per atom, and at 298 K an entropy of 42.8 and a heat capacity of 23.8 J/(K·mol of atoms). The lowest gap in the spectrum runs from 166 to 179 cm⁻¹.", "The remaining notes are on the crystal's structure and ground state.", "Another structure of this formula, one from OQMD in space group R-3m, lies 13 meV per atom below the crystal."]}, "run_times": {"this_property": ["Our DFT code, r²SCAN single point (16 atoms, 64 k-points): 16 s on 4 vCPUs (AMD EPYC).", "Our DFT code, r²SCAN single point, 65 runs: from 7 s (16 atoms, 64 k-points) to 26 s (32 atoms, 32 k-points) on 16 vCPUs, summing to 16 min.", "Our DFT code, r²SCAN DFPT permittivity and Born charges with their ground state (16 atoms, 54 k-points, further k-points of its own for the field's response): 12 s on 16 vCPUs (AMD EPYC).", "phonopy, phonon spectrum and thermal properties from given force constants (16 atoms): 3 s on 4 vCPUs (AMD EPYC).", "phonopy, phonon density of states from given force constants (16 atoms): 2 s on 4 vCPUs (AMD EPYC).", "phonopy, phonon dispersion from given force constants (16 atoms): 2 s on 4 vCPUs (AMD EPYC).", "Together these used 4.5 vCPU-hours."]}}